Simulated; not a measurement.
{"title": "Later ligand exchange, on θ-TaN(0001), with a full layer of NH in the places of the next N: first Ta(NMe₂)₅ binds at N–H and loses NMe₂ as HNMe₂; and in this step the grafted group loses NMe₂ as HNMe₂ to another N–H", "sort": "later ligand exchange", "process": "Steps of this sort occur in a precursor's half-cycle of atomic layer deposition. These molecules and this surface are one of many combinations that were calculated for comparison, and need not be a working process.", "equation": "N–H* + N–Ta(NMe₂)₄* → (N)₂Ta(NMe₂)₃* + HNMe₂", "notation": "A star marks what is bound to the surface. The atoms before a grafted atom count the surface's hydrogens that its ligands have taken, and it may be bonded to more. NMe₂ is dimethylamido.", "surface": "θ-TaN(0001), with a full layer of NH in the places of the next N, carrying the product of N–H* + Ta(NMe₂)₅ → N–Ta(NMe₂)₄* + HNMe₂. Its Ta atom is bonded to one N of the face's own", "molecules": ["Ta(NMe₂)₅, pentakis(dimethylamido)tantalum (PDMAT)", "HNMe₂, dimethylamine"], "series": [{"series": "on several surfaces: first Ta(NMe₂)₅ binds at X–H and loses NMe₂ as HNMe₂; and in this step the grafted group loses NMe₂ as HNMe₂ to another X–H", "what_changes": "the surface", "here": "θ-TaN(0001), with a full layer of NH in the places of the next N"}, {"series": "on θ-TaN(0001), with a full layer of NH in the places of the next N: first TaL₅ binds at N–H and loses L as HL; and in this step the grafted group loses L as HL to another N–H", "what_changes": "the ligand L", "here": "NMe₂"}, {"series": "on θ-TaN(0001), with a full layer of NH in the places of the next N: Ta(NMe₂)₅ loses one NMe₂ after another, the first as it arrives from the gas", "what_changes": "the number of ligands already lost", "here": 1}], "method": {"slab": "The slab was cut from the bulk crystal, with 7 atomic layers, and Ta outermost on both sides. The lowest 3 are held at the bulk's places. The cell has r²SCAN+rVV10's own lattice constants. θ-TaN has the structure of WC, and isn't the usual hexagonal phase, ε. Barrier films are mostly cubic or amorphous. The full, ordered layer is an idealised ending. For this record DFT relaxed all but the 36 held atoms of the slab's 144 (Ta₄₉C₈H₃₅N₅₂), in a periodic cell of 10.15 by 10.15 Å at 120° (0.89 nm²) that is 27.5 Å high.", "dft": "Plane-wave PAW DFT in our DFT code, with a cutoff of 510 eV (around which the plane waves fade out), a 3×3 mesh of k-points shifted from Γ by 0.5 and 0.5 of a step, Gaussian smearing of 0.2 eV and a dipole correction. Each gas is one molecule in a box, at the same cutoff. Structures were converged on r²SCAN+rVV10's own forces, to 0.03 eV/Å unless a doubt says otherwise, by our optimiser, in which a learned potential only chooses the next point. Each energy is then a single point with a search for lower electronic states, magnetic ones included. The values in rev-vdW-DF2 and RPBE are such single points on r²SCAN+rVV10's structures, and not those methods' own minima or saddles. RPBE has no dispersion term, so can put a state that dispersion binds, as it does a large adsorbed molecule, far too high.", "search": "Paths were searched with the potential PET-MAD (PET-MAD-S 1.6, learned from r²SCAN without spin), with D3(BJ) added. From 27 choices of reacting atoms it relaxed 224 poses with the bonds half made, tried to climb from 44 of them to saddles, and drove the bonds from 20 other starts, and found 35 paths, repeats included. The choices were of these sorts: at an NH bonded to three Ta, with that group's own hydrogen; at an NH bonded to three Ta, with the proton of a neighbour, an NH bonded to three Ta. A second learned potential made 173 further searches for saddles. 8 of the lowest paths were then tried in DFT. A path, or another reaction altogether, may exist.", "warnings": "The optimiser's points go through the program's interface for dynamics, which can warn of a trajectory's energy whenever the search jumps to an unrelated structure. A real change of electronic state at a given structure shows against its single point, and is then listed as a doubt."}, "known_errors": ["This sort of step missed our check against measurements. Against 4 measured apparent activation energies, of silanes with silica's OH and of water with Al–CH₃, with zero-point terms added, r²SCAN+rVV10 was off by 0.27 eV on average (31% of their mean size), and too low in 2. On the same structures the error was 0.26 eV (30%) in HSE06-D3(BJ), 0.28 eV (33%) in rev-vdW-DF2, 0.48 eV (56%) in RPBE. Of 5 differences over 0.3 eV between those cases, r²SCAN+rVV10 had the right sign in 3, and was off by 0.45 eV (55%) on average. One reference was measured in supercritical CO₂, and one is our slope through two measured rates. No barrier of a metal precursor, or on a nitride, was checked. As a rough test of energies, one molecule's ligand exchanges in r²SCAN+rVV10 released this share of a whole cycle's measured heat, which includes the film's condensation: 72% for Al₂O₃.", "In 97 random steps of this kind, searched with one potential, a second search with twice the tries found a path more than 0.1 eV lower, or one with no barrier, in 16, where barriers averaged 0.9 eV. Three slower ones hadn't ended, and neither search can find a mechanism that wasn't among its routes.", "On our structures, mostly of non-metals, VASP's single points repeated 133 of r²SCAN+rVV10's barriers to 0.008 eV on average (1% of their mean size), and 159 reaction energies to 0.012 eV (1%). A finer k-mesh moved such values by under 0.01 eV on average (under 1%), and by 0.17 eV at most.", "Energies are electronic ones, extrapolated to no smearing, with no zero-point, thermal or entropy terms and no spin–orbit coupling. They hold for this slab and coverage, and the slab's size wasn't varied for this case."], "doubts": ["Some of these results are doubtful; see the notes after them."], "reacting_bonds": {"where_the_product's_search_began": "at an NH bonded to three Ta, with the proton of a neighbour, an NH bonded to three Ta", "bonds_to_form": ["H103–N128", "Ta108–N104"], "bonds_to_break": ["N102–H103"], "bonds_free_to_break_or_stay": ["Ta108–N128"]}, "outcome": "No path for this step was found, so the barrier is unknown. One search ended thus: “The search hadn't ended after 158 DFT calculations.” The product is the lowest that a separate search with the potential found, relaxed by DFT.", "values": [{"quantity": "barrier", "definition": "No path was found.", "eV": null}, {"quantity": "reaction energy", "definition": "The energy of the products apart less that of the surface before the step. It's negative where the step releases energy.", "eV": {"r²SCAN+rVV10": -0.37, "rev-vdW-DF2": -0.45, "RPBE": -1.59}, "agreement": "The slab's 2 methods with dispersion agree on the sign, and span 0.08 eV, or 22% of r²SCAN+rVV10's value. RPBE, without dispersion, has the same sign as r²SCAN+rVV10."}], "notes": ["In rev-vdW-DF2 the atoms' moments differ much from r²SCAN+rVV10's in the surface before the step and the surface after the step.", "In RPBE the atoms' moments differ much from r²SCAN+rVV10's in the surface before the step and the surface after the step."], "states": {"about": "All of these are r²SCAN+rVV10's, unless a key names another method. An atom's number is its place in the cell, and a bonded neighbour is any atom within about 1.3 times the sum of the covalent radii, which at a saddle can be a mere contact. Energies count from the surface before the step, with any arriving gas far away. Stiff vibrations are the harmonic ones above 1300 cm⁻¹, of the atoms around the reacting bonds alone. Atoms' moments are Hirshfeld's. Where a molecule has no bound empty level, its LUMO is a state of its box. A d band's centre is taken from 10 eV below the Fermi level to 5 eV above. The dipole is the whole cell's, and is positive where its positive end is on top.", "in_order": [{"state": "the surface before the step", "is": "a minimum", "energy_eV": 0.0, "lengths_Å": {"H103–N128": 4.0, "Ta108–N104": 3.64, "N102–H103": 1.03, "Ta108–N128": 2.03}, "stiff_vibrations_per_cm": [3244, 3565], "bonded_neighbours_Å": {"N102": "H103 1.03, Ta82 2.05, Ta83 2.07, Ta73 2.09", "H103": "N102 1.03", "N104": "H105 1.01, Ta83 2.09, Ta75 2.09, Ta74 2.10", "Ta108": "N85 1.97, N137 2.03, N128 2.03, N119 2.14, N110 2.14", "N128": "C129 1.44, C127 1.45, Ta108 2.03"}, "bader_charges_e": {"N102": -1.48, "H103": 0.44, "N104": -1.45, "Ta108": 2.63, "N128": -1.2}, "moments_muB": {"cell": -0.51, "N102": 0.01, "H103": 0.0, "N104": -0.02, "Ta108": 0.0, "N128": 0.0}, "work_function_eV": 3.3, "d_band_centres_from_the_fermi_level_eV": {"Ta108": 0.31}, "dipole_e_Å": 0.95}, {"state": "the surface after the step", "is": "a minimum", "lengths_Å": {"Ta108–N104": 2.33}, "stiff_vibrations_per_cm": [3460], "bonded_neighbours_Å": {"N102": "Ta82 2.07, Ta108 2.07, Ta73 2.12, Ta83 2.13", "N104": "H105 1.02, Ta74 2.11, Ta83 2.13, Ta75 2.20, Ta108 2.33", "Ta108": "N110 2.05, N102 2.07, N85 2.08, N137 2.08, N119 2.10, N104 2.33"}, "bader_charges_e": {"N102": -1.57, "N104": -1.55, "Ta108": 2.67}, "moments_muB": {"cell": 0.44, "N102": 0.01, "N104": 0.0, "Ta108": 0.0}, "work_function_eV": 3.8, "dipole_e_Å": 0.71, "other_bonds_since_the_reactants": "N102–Ta108 formed"}, {"state": "the leaving gas", "is": "a molecule of C₂H₇N", "lengths_Å": {"H103–N128": 1.01}, "stiff_vibrations_per_cm": [1477, 3517], "bonded_neighbours_Å": {"H103": "N128 1.01", "N128": "H103 1.01, C129 1.45, C127 1.45"}, "bader_charges_e": {"H103": 0.34, "N128": -1.03}, "homo_lumo_gap_eV": {"r²SCAN+rVV10": 5.15}}]}, "structures": {"about": "Positions in Å of the reacting groups and the atoms that hold them, with the vacuum along +z. The slab is periodic in its plane, so two bonded atoms may be printed a cell apart. The minima and saddles are r²SCAN+rVV10's.", "the surface before the step": "Ta73 7.63 4.43 14.65; Ta74 7.62 7.33 14.69; Ta75 5.09 8.81 14.64; Ta82 5.07 2.94 14.64; Ta83 5.09 5.84 14.63; N85 8.46 5.86 16.07; N102 5.92 4.37 15.84; H103 6.08 4.44 16.85; N104 5.88 7.32 15.87; H105 5.75 7.26 16.87; Ta108 8.44 5.89 18.03; N110 10.16 7.04 18.58; N119 6.71 4.77 18.59; C127 9.57 4.61 20.41; N128 9.47 4.42 18.97; C129 10.06 3.15 18.63; H130 9.44 5.65 20.69; H131 10.57 4.30 20.76; H132 8.83 4.00 20.95; H133 11.14 3.14 18.88; H134 9.61 2.32 19.20; H135 9.96 2.94 17.57; N137 7.40 7.38 18.95", "the surface after the step": "Ta73 7.61 4.39 14.63; Ta74 7.62 7.33 14.65; Ta75 5.08 8.79 14.62; Ta82 5.11 2.97 14.68; Ta83 5.08 5.85 14.64; N85 8.41 5.84 15.94; N102 5.93 4.39 15.93; N104 5.96 7.28 15.95; H105 5.64 7.79 16.77; Ta108 6.87 5.62 17.32; N110 7.47 4.00 18.42; N119 5.14 6.04 18.43; N137 7.86 6.81 18.71"}, "notes_on_the_results": {"doubts": ["The program warned of the electronic state or energy of the surface before the step (unconfirmed state).", "The program warned of the electronic state or energy of the surface after the step (unconfirmed state)."]}, "run_times": ["search for the lowest product with the learned potential PET-MAD and D3(BJ), 2 runs (144 to 154 atoms): 410 to 1,194 s each on 16 vCPUs (AMD EPYC, Intel Xeon).", "first guesses at the step's saddles with the learned potential PET-MAD and D3(BJ), 2 runs (144 to 154 atoms): 645 to 978 s each on 16 vCPUs (AMD EPYC, Intel Xeon).", "relaxations with a learned potential, and not DFT, 2 runs (134 to 144 atoms): 13 to 62 s each on one shared H100.", "checks of the proposed structures with the learned potential PET-MAD and D3(BJ), 3 runs (144 to 154 atoms): 70 to 620 s each on 8 vCPUs (AMD EPYC, Intel Xeon).", "r²SCAN+rVV10 relaxation in our DFT code, with the learned potential PET-MAD choosing the steps (108 atoms): 159 s on 16 vCPUs (AMD EPYC).", "r²SCAN+rVV10 single point in our DFT code, with a search for lower electronic states (108 atoms): 7,406 s on 16 vCPUs (AMD EPYC).", "r²SCAN+rVV10 relaxation of a molecule in our DFT code, with the learned potential PET-MAD choosing the steps (46 atoms): 51 s on 16 vCPUs (AMD EPYC).", "r²SCAN+rVV10 single point of a molecule in our DFT code, with a search for lower electronic states (46 atoms): 48 s on 16 vCPUs (AMD EPYC).", "r²SCAN+rVV10 relaxation in our DFT code, with the learned potential PET-MAD choosing the steps, 8 runs (134 to 144 atoms): 2,843 to 11,972 s each on 32 vCPUs (AMD EPYC, Intel Xeon).", "r²SCAN+rVV10 single point in our DFT code, with a search for lower electronic states, 8 runs (134 to 144 atoms): 2,939 to 13,201 s each on 32 vCPUs (AMD EPYC, Intel Xeon).", "search for the step's paths with the learned potential PET-MAD and D3(BJ) (144 atoms): 11,638 s on 16 vCPUs (AMD EPYC).", "searches for saddles and their ends with a learned potential, and not DFT, 3 runs (144 atoms): 34 to 295 s each on one shared H100.", "turning groups about their bonds, with no energies: 4 s on 4 vCPUs (AMD EPYC).", "r²SCAN+rVV10 search for saddles and their ends in our DFT code, with the learned potential PET-MAD choosing the steps (144 atoms): 55,637 s on 32 vCPUs (AMD EPYC).", "r²SCAN+rVV10 relaxation of a molecule in our DFT code, with the learned potential PET-MAD choosing the steps, 2 runs (10 atoms): 20 to 28 s each on 8 vCPUs (AMD EPYC).", "r²SCAN+rVV10 single point of a molecule in our DFT code, with a search for lower electronic states, 2 runs (10 atoms): 19 to 22 s each on 8 vCPUs (AMD EPYC).", "rev-vdW-DF2 single point of a molecule in our DFT code, with a search for lower electronic states (10 atoms): 15 s on 8 vCPUs (AMD EPYC).", "RPBE single point of a molecule in our DFT code, with a search for lower electronic states (10 atoms): 9 s on 8 vCPUs (AMD EPYC).", "rev-vdW-DF2 single point in our DFT code, with a search for lower electronic states, 2 runs (134 to 144 atoms): 440 to 574 s each on 32 vCPUs (AMD EPYC, Intel Xeon).", "RPBE single point in our DFT code, with a search for lower electronic states, 2 runs (134 to 144 atoms): 476 to 555 s each on 32 vCPUs (AMD EPYC, Intel Xeon).", "r²SCAN+rVV10 force constants by finite differences in our DFT code, 2 runs (134 to 144 atoms): 5,962 to 6,170 s each on 32 vCPUs (AMD EPYC).", "r²SCAN+rVV10 force constants by finite differences in our DFT code (10 atoms): 93 s on 8 vCPUs (AMD EPYC)."]}